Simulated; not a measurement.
{"formula": "UHg2", "space_group": "P6/mmm", "property": "optical response and colour of a metal", "method": {"name": "r²SCAN", "program": "dft", "known_error": "In our tests on 21 metals, its reflectance near 633 nm missed the measured one by 4 percentage points in the median, but by 19 to 28 in copper, TiN and AuAl₂, and in an earlier test by 38 in VN."}, "notes": ["The spectrum is that of independent particles, without local fields or spin–orbit coupling. The free electrons' damping isn't calculated, but taken as 0.1 eV. The transitions between bands are smeared by 0.1 eV, and their lifetimes, which would smooth peaks and dips, are left out.", "A reflectance is a flat surface's at normal incidence, and the colour is that of its mirror reflection in daylight. They and ε are means over polarisations. The film is free-standing and has that mean ε, and the sunlight is AM1.5G. The sphere is far smaller than the wavelength, and a value for a range is a mean over photon energy.", "These are the figures of the magnetic order that is given, and can change much with that order. The plasma energy and colour can be far off if the moments are false. Correlation, which makes the electrons of a narrow f band heavier, is left out, so the real plasma energies are probably lower. Its magnetic order, with its orbitals, has less symmetry than the structure, and so adds to any difference between polarisations. Domains, or warmth, would average that part out. r²SCAN misplaces the f levels of uranium, so the transitions from or to them are unreliable.", "The lowest plasmon is taken as the first energy at which ε₁ rises through zero with an ε₂ under 2, or under 5 if that zero is sharp. The strongest peak of energy loss can lie far higher. Over 8 eV ε₁ often grazes zero, so the plasmon can be many eV wide, and another zero could have counted. Its energy hasn't been tested against measurement.", "The remaining notes are on the crystal's structure and ground state.", "A partly filled 5f shell has several states in r²SCAN, and a calculation can end in one that is up to 0.1 eV per atom above the lowest, with another gap and another ranking of the magnetic orders. In our tests, r²SCAN's volumes for metals with moments on uranium ran from 4% too small to 7% too large.", "DFT can miss strong correlation in the 5f bands of uranium, so the real states at the Fermi level may be quite different.", "r²SCAN can give a metal moments that are too large, or that the real one lacks, and can choose the wrong order."], "caution": "The crystal's structure or ground state is in some doubt; see the notes after the results.", "values": {"unscreened_plasma_energy_of_free_electrons_eV": 2.72, "polarisation_of_plasmon_and_onset": "along c", "lowest_plasmon_eV": 12.06, "interband_onset_eV": null, "reflectance_percent": {"450 nm": 60, "550 nm": 61, "633 nm": 61, "650 nm": 62}, "permittivity_at_633_nm": {"ε1": -4.3, "ε2": 28}, "interband_ε2": {"0.5 eV": 69, "0.75 eV": 50, "1 eV": 49, "1.25 eV": 44, "1.5 eV": 38, "2 eV": 27, "3 eV": 15, "5 eV": 5.8}, "plasmonic_quality_−ε1/ε2_at_633_nm": 0.15, "colour_CIELAB": {"L*": 82, "a*": 0, "b*": 1, "C*": 1}, "sunlight_absorbed_by_an_opaque_piece_percent": 37, "daylight_through_a_10_nm_film_percent": 18, "width_of_hyperbolic_range_eV": null, "absorption_of_a_small_sphere_in_water_um2_per_um3": {"400 to 700 nm": 13, "700 to 1350 nm": 3.5}, "mean_interband_ε2_from_800_to_2500_nm": 48}, "structure": {"cell": {"a": 5.084, "c": 3.196}, "sites": [["U", "1a", 0, 0, 0], ["Hg", "2d", "1/3", "2/3", 0.5]], "relaxed_in": "r²SCAN", "starting_structure": "a measured one from the Crystallography Open Database"}, "ground_state": {"method": "r²SCAN", "program": "dft", "energy_above_hull_meV_per_atom": 0, "magnetic_order": "antiferromagnetic"}, "notes_on_the_results": {"notes": ["The free electrons' plasma energy is 2.72 eV (2.3 across c and 3.4 along c). The plasmon is given for light polarised along c, where the crystal conducts best. That polarisation's ε₁ first rises through zero at 0.84 eV, but with an ε₂ of 52 that is too damped to count as a plasmon. The lowest zero that is sharp, or has little loss, is the plasmon at 12.06 eV.", "For light polarised along c, the ε₂ of the transitions between bands is already over 1 at 0.3 eV, the lowest energy that is looked at, so no onset is given. A clear window, in which it stays under 1 just above the plasmon, is looked for only where the plasmon lies under 5 eV.", "At 633 nm, depending on the polarisation, it reflects 63% across c and 59% along c, a contrast of 3 points by the unrounded values.", "The absorption of a small sphere of it in water has no strong, clear peak between 0.5 and 5 eV, but rises to 90 μm² per μm³ by 5 eV. The sphere's plasmon needs ε₁ near −3.5 and a small ε₂.", "From 1.03 eV to 1.69 eV, ε₁ is negative for one polarisation and positive for another, and that is the widest of several such stretches. But to count as hyperbolic it has to be larger in size than ε₂ in both, and no such range is 0.05 eV wide. Within that stretch it comes nearest at 1.34 eV, where ε is 6.1 + 41i across c and −7.2 + 45i along c.", "The order of its spins splits polarisations that the structure makes alike, so its contrast between polarisations and any hyperbolic range may owe something to that order, and aren't given as values.", "The remaining notes are on the crystal's structure and ground state.", "The ground state's moments on uranium are the spins alone, without the orbital moments that spin–orbit coupling brings. The real moments on uranium, and their order, may be quite different, and in many such metals they vanish.", "In its magnetic order, a distortion strains the crystal by up to 0.8%, which is averaged out in the structure that is given."]}, "run_times": {"this_property": ["r²SCAN single point with independent-particle optics (12 atoms, 300 k-points, 128 empty bands, spin-polarised): 87 min on 32 vCPUs (Intel Xeon)."]}}